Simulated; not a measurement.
{"formula": "ZnO", "space_group": "P6_3mc", "property": "spin–orbit splittings at the band edges", "method": {"name": "r²SCAN with spin–orbit coupling", "program": "dft", "known_error": "In our tests on 11 semiconductors with no atom heavier than tellurium, r²SCAN's split-off energies were typically 5% under the measured ones (in Carrier and Wei, arXiv:cond-mat/0403409), while its gaps are usually too narrow, and its spin splittings have had only one test against measurement (Sakano et al., arXiv:1205.3005)."}, "notes": ["The bands, and so the gap, were made self-consistent with spin–orbit coupling, with no atom moved.", "The remaining notes are on the crystal's structure and ground state.", "A crystal with this formula and space group has been made, but this one began from another, predicted structure, and needn't have the same arrangement of atoms.", "The gap of an oxide of Zn, Cd, In or tetravalent Sn in r²SCAN is often half the real one."], "structure": {"cell": {"a": 3.224, "c": 15.732}, "sites": [["Zn", "2a", 0, 0, 0], ["Zn", "2b", "1/3", "2/3", 0.1665], ["Zn", "2b", "1/3", "2/3", 0.8333], ["O", "2a", 0, 0, 0.1252], ["O", "2b", "1/3", "2/3", 0.292], ["O", "2b", "1/3", "2/3", 0.9588]], "relaxed_in": "r²SCAN", "starting_structure": "a calculated one from the Open Quantum Materials Database"}, "values": {"r²SCAN_gap_without_the_coupling_eV": 1.16, "r²SCAN_gap_with_the_coupling_eV": 1.14, "valence_top_at": "Γ", "conduction_bottom_at": "Γ", "valence_spin_splitting_meV": 0, "valence_spin_splitting_coefficient_α_eV_Å": "under 0.05", "conduction_spin_splitting_meV": 0, "conduction_spin_splitting_coefficient_α_eV_Å": "under 0.05"}, "measured": ["Measured on ZnO (phase not stated): band gap 3.2 eV (probably optical gap).", "Measured on ZnO (wurtzite, P63mc): band gap 3.37 eV.", "Measured on ZnO (phase not stated): band gap 3.37 eV (intrinsic ZnO)."], "ground_state": {"method": "r²SCAN", "program": "dft", "energy_above_hull_meV_per_atom": 6, "magnetic_order": "none"}, "notes_on_the_results": {"notes": ["Without the coupling, neither edge is a threefold level that lies clear of the other bands, so no split-off energy is given.", "Spins at the valence edge: the band's two branches lie within 1 meV of each other. Near Γ they have no splitting that is linear in k, or one with a coefficient under 0.05 eV Å.", "Spins at the conduction edge: the band's two branches lie within 1 meV of each other. Near Γ they have no splitting that is linear in k, or one with a coefficient under 0.05 eV Å.", "The remaining notes are on the crystal's structure and ground state.", "The crystal lies 6 meV per atom above another structure of this formula, a measured one (COD 2300450) in space group P6_3mc too but with its atoms arranged differently."]}, "run_times": {"this_property": ["r²SCAN+SOC single point with band energies (12 atoms, 98 k-points, with a search for the band edges over many further k-points): 17 s on 16 vCPUs (AMD EPYC)."]}}